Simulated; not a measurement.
{"formula": "K2MnFeCl6", "space_group": "I4/m", "property": "band gap", "method": {"name": "HSE06, without phonons or spin–orbit coupling", "program": "dft", "known_error": "In our tests on 44 magnetic insulators of 3d metals, HSE06 missed the measured gap, mostly an edge of absorption, by 0.7 eV on average, and was usually too wide."}, "notes": ["The least direct gap is taken within one spin.", "Excitations within a partly filled d shell can absorb light far below this gap.", "Coordinates of k are in the reciprocal axes of the conventional cell.", "The remaining notes are on the crystal's structure and ground state.", "r²SCAN+U can choose the wrong magnetic order, or give one to a crystal that really has none."], "values": {"band_gap_eV": 3.66, "gap_type": "indirect", "valence_top_at": "zone-boundary point k = (0.5, 0.5, 0.5)", "conduction_bottom_at": "zone-boundary point k = (0, 0, 1)", "least_direct_gap_eV": 3.72, "least_direct_gap_at": "zone-boundary point k = (0, 0, 1)", "sizes_of_the_largest_moments_within_atomic_spheres_μB": {"Mn": 4.47, "Fe": 3.6}}, "structure": {"cell": {"a": 6.959, "c": 10.141}, "sites": [["K", "4d", 0, 0.5, 0.25], ["Mn", "2a", 0, 0, 0], ["Fe", "2b", 0, 0, 0.5], ["Cl", "4e", 0, 0, 0.2564], ["Cl", "8h", 0.197, 0.3033, 0]], "relaxed_in": "r²SCAN+U (U = 1.7 eV on Mn and 2.5 eV on Fe)", "starting_structure": "a calculated one from the Alexandria database"}, "ground_state": {"method": "r²SCAN+U", "program": "dft", "energy_above_hull_meV_per_atom": 19, "band_gap_eV": 2.85, "magnetic_order": "ferrimagnetic"}, "notes_on_the_results": {"notes": ["Both edges belong to the majority spin."]}, "run_times": {"this_property": ["HSE06 single point with band energies (10 atoms, 3×3×3 k-mesh, bands at 6 k-points, spin-polarised): 31 s on 16 vCPUs (Intel Xeon)."]}}